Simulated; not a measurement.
{"formula": "BiCu3S3", "space_group": "P2_12_12_1", "property": "relaxed structure and ground state", "method": {"name": "BLYP", "program": "dft", "in_general": "The crystal is relaxed with density functional theory in a plane-wave PAW code, using BLYP, a GGA functional, with spin. DFT starts from a learned potential's guess (PET-MAD or PET-OMat) where that lies near the starting structure, and from the starting structure too where the guess goes far. A few collinear magnetic orders are tried wherever a moment survives, and the relaxation keeps the starting symmetry unless such an order lowers it. All this is at 0 K, for perfectly ordered crystals, without zero-point energy, spin–orbit coupling, a Hubbard U or long-range dispersion forces.", "caveats": ["Spin–orbit coupling, which is left out, may narrow or close this gap. In our tests on 266 insulators with bismuth, pooled over methods from PBE and r²SCAN to hybrids and G₀W₀, it took 0.45 eV off the gap in the median, and up to 1.7."]}, "structure": {"cell": {"a": 7.01, "b": 8.607, "c": 10.475}, "sites": [["Bi", "4a", 0.1373, 0.2292, 0.2709], ["Cu", "4a", 0.0192, 0.571, 0.546], ["Cu", "4a", 0.0954, 0.1792, 0.5927], ["Cu", "4a", 0.1604, 0.3504, 0.9038], ["S", "4a", 0.0683, 0.7998, 0.4328], ["S", "4a", 0.0842, 0.841, 0.048], ["S", "4a", 0.0951, 0.5508, 0.7638]], "relaxed_in": "BLYP", "starting_structure": "a measured one from the Crystallography Open Database", "before_relaxation": {"space_group": "P2_12_12_1", "cell": {"a": 6.716, "b": 7.723, "c": 10.395}, "sites": [["Bi", "4a", 0.1286, 0.1972, 0.256], ["Cu", "4a", 0.0263, 0.5573, 0.5356], ["Cu", "4a", 0.0784, 0.1904, 0.6047], ["Cu", "4a", 0.1376, 0.3518, 0.9017], ["S", "4a", 0.0862, 0.8214, 0.4305], ["S", "4a", 0.0922, 0.8177, 0.0633], ["S", "4a", 0.1092, 0.5542, 0.7462]]}}, "values": {"volume_Å3_per_atom": 22.57, "density_g_per_cm3": 5.21, "formation_energy_eV_per_atom": -0.251, "band_gap_eV": 0.82, "least_direct_gap_eV": 0.86, "magnetic_order": "none"}, "measured": ["Measured at an unlisted temperature: a = 6.716 Å, b = 7.723 Å and c = 10.395 Å (Kocman and Nuffield, Acta Crystallographica B, 1973; COD 9007578). The relaxed volume is 17.2% larger. In the measured cell, the relaxed fractional coordinates put every atom within 0.30 Å of its measured place."], "notes_on_the_results": {"notes": ["Relaxed BiCu₃S₃: space group P2_12_12_1, 28 atoms in the primitive cell, 22.57 Å³ per atom, 5.21 g/cm³", "Neighbours: Bi has 3 S (1 at 2.63, 1 at 2.64 and 1 at 2.67 Å) [BiS₃ trigonal pyramid]. Cu1 and Cu3 have 3 S at 2.31 to 2.38 Å and 2 Cu at 2.76 to 2.78 Å [CuS₃ trigonal plane]. Cu2 has 3 S (1 at 2.29, 1 at 2.30 and 1 at 2.39 Å) [CuS₃ trigonal plane]. S1 and S2 have 3 Cu at 2.30 to 2.39 Å and 1 Bi at 2.63 to 2.64 Å. S3 has 3 Cu (1 at 2.29, 1 at 2.31 and 1 at 2.35 Å) and 1 Bi at 2.67 Å. The shortest Bi–Cu distance is 3.41 Å.", "DFT ends in this structure both from the starting structure and from a learned potential's guess.", "Formation energy: −0.251 eV per atom, from rhombohedral Bi (space group R-3m), fcc Cu (space group Fm-3m) and orthorhombic S₈ (space group Fddd).", "Magnetism: no moments survive from a start with parallel spins.", "Band gap (BLYP): 0.82 eV, indirect, from Γ to a point near k = (0.22, 0, 0). At their nearest, the two edges' k-points lie 0.20 Å⁻¹ apart. The least direct gap is 0.86 eV, at a point near k = (0.12, 0, 0). Spin–orbit coupling, which is left out, may narrow or close this gap. In our tests on 266 insulators with bismuth, pooled over methods from PBE and r²SCAN to hybrids and G₀W₀, it took 0.45 eV off the gap in the median, and up to 1.7. Here k is in the reciprocal axes of the conventional cell."]}, "run_times": {"this_calculation": ["The learned potential PET-MAD, first guess at the structure, which DFT may not use (28 atoms): 15 s on 4 vCPUs (Intel Xeon).", "BLYP single point, 3 runs (28 atoms): from 50 s to 51 s (both of those: 24 k-points, spin-polarised) on 4 vCPUs (AMD EPYC), summing to 2.5 min.", "BLYP single point, 2 runs (28 atoms, 96 k-points): 24 to 41 s each on 16 vCPUs.", "BLYP relaxation, 3 runs (28 atoms): from 13 s (36 k-points, 2 steps) to 34 s (36 k-points, 10 steps) on 16 vCPUs (AMD EPYC), summing to 66 s.", "BLYP relaxation (28 atoms, 16 k-points, 2 steps): 19 s on 4 vCPUs (AMD EPYC).", "BLYP single point with band energies, 2 runs (28 atoms, 54 k-points): 19 s (bands at 12 k-points) and 42 s (bands at 73 k-points) on 16 vCPUs (AMD EPYC).", "Together these used 64 vCPU-minutes."]}}